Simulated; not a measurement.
{"formula": "TlCrSeO6", "space_group": "P312", "property": "Bader charges", "method": {"name": "r²SCAN, with Bader's analysis of the density", "program": "our DFT code", "known_error": "In our tests on over 100 crystals, our DFT code's and VASP's mean charges of an element differed by 0.01 e in the median, and by about 0.3 e at most, in perchlorates, where our DFT code's match a calculation with all the electrons."}, "notes": ["A Bader charge is not an oxidation state: in a salt it's usually smaller, and in an alloy it also counts how the atoms share the space.", "Our own script averages the atoms' charges, and gives any maximum of the density on a bond between two like atoms of a non-metal or metalloid to those atoms.", "Electrons between the atoms, as in an electride, count as an atom's unless the density has a maximum there.", "The values leave out spin–orbit coupling.", "The remaining notes are on the crystal's structure and ground state.", "Without a U, r²SCAN can turn an insulating oxide or halide with moments into a metal.", "r²SCAN can give a metal moments that are too large, or that the real one lacks, and can choose the wrong order."], "caution": "The crystal's structure or ground state is in some doubt; see the notes after the results.", "values": {"mean_charges_e": {"Tl": 1.76, "Cr": 1.9, "Se": 2.83, "O": -1.08}, "mean_basin_volumes_Å3": {"Tl": 15.7, "Cr": 7.4, "Se": 6.5, "O": 12.0}}, "structure": {"cell": {"a": 4.987, "c": 4.723}, "sites": [["Tl", "1a", 0, 0, 0], ["Cr", "1d", "1/3", "2/3", 0.5], ["Se", "1f", "2/3", "1/3", 0.5], ["O", "6l", 0.3809, 0.019, 0.7163]], "relaxed_in": "r²SCAN", "starting_structure": "a calculated one from the Alexandria database"}, "ground_state": {"method": "r²SCAN", "program": "our DFT code", "energy_above_hull_meV_per_atom": 83, "magnetic_order": "antiferromagnetic"}, "notes_on_the_results": {"notes": ["The remaining notes are on the crystal's structure and ground state.", "A non-collinear magnetic order, of which none was calculated, is likely to be lower."]}, "run_times": {"this_property": ["Our DFT code, r²SCAN single point with Bader charges (18 atoms, 490 k-points, spin-polarised): 55 s on 16 vCPUs (AMD EPYC)."]}}